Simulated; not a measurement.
{"formula": "Cs8Au3Cl4", "space_group": "C2/m", "property": "Bader charges", "method": {"name": "r²SCAN+rVV10, with Bader's analysis of the density", "program": "our DFT code", "known_error": "In our tests on over 100 crystals, our DFT code's and VASP's mean charges of an element differed by 0.01 e in the median, and by about 0.3 e at most, in perchlorates, where our DFT code's match a calculation with all the electrons."}, "notes": ["Sites are numbered by element in the order of the structure's list, and are given only where an element's atoms differ by 0.05 e or more.", "A Bader charge is not an oxidation state: in a salt it's usually smaller, and in an alloy it also counts how the atoms share the space.", "Our own script averages the atoms' charges, and gives any maximum of the density on a bond between two like atoms of a non-metal or metalloid to those atoms.", "Electrons between the atoms, as in an electride, count as an atom's unless the density has a maximum there.", "The values leave out spin–orbit coupling.", "The remaining notes are on the crystal's structure and ground state.", "r²SCAN+rVV10 can give a metal moments that are too large, or that the real one lacks, and can choose the wrong order."], "caution": "The crystal's structure or ground state is in some doubt; see the notes after the results.", "values": {"mean_charges_e": {"Cs": 0.78, "Au": -0.82, "Cl": -0.86}, "charges_of_unlike_sites_e": {"Cs1": 0.81, "Cs2": 0.77, "Cs3": 0.78, "Cs4": 0.75}, "mean_basin_volumes_Å3": {"Cs": 43.6, "Au": 50.7, "Cl": 40.9}, "electrons_outside_the_atoms_per_formula_unit": 0.31}, "structure": {"cell": {"a": 14.052, "b": 14.082, "c": 9.892, "beta": 134.5}, "sites": [["Cs", "4g", 0, 0.2527, 0], ["Cs", "4h", 0, 0.2547, 0.5], ["Cs", "4i", 0.2566, 0, 0.5074], ["Cs", "4i", 0.2616, 0, 0.0136], ["Au", "2a", 0, 0, 0], ["Au", "4e", 0.25, 0.25, 0], ["Cl", "2b", 0, 0.5, 0], ["Cl", "2d", 0, 0.5, 0.5], ["Cl", "4f", 0.25, 0.25, 0.5]], "relaxed_in": "r²SCAN+rVV10", "starting_structure": "a calculated one from the Alexandria database"}, "ground_state": {"method": "r²SCAN+rVV10", "program": "our DFT code", "energy_above_hull_meV_per_atom": 81, "magnetic_order": "ferromagnetic", "kind_of_order_is_decided_in_this_method": false}, "notes_on_the_results": {"notes": ["The density has maxima away from the nuclei, whose 0.31 electrons per formula unit belong to no atom.", "The basins leave out 5% of the cell, where the density is under 0.001 electrons per bohr³ or belongs to no atom.", "The remaining notes are on the crystal's structure and ground state.", "The magnetic order is undecided, since a rougher run with opposed spins, which are slight within the atomic spheres, ended near or below parallel spins and wasn't followed up.", "The ground state's bands, in r²SCAN+rVV10, touch or overlap only slightly, and that functional can close a real gap.", "Spin–orbit coupling takes the ground state's density of states at the Fermi level from 0.07 to 0.12 per eV per atom."]}, "run_times": {"this_property": ["Our DFT code, r²SCAN+rVV10 single point with Bader charges (15 atoms, 5×5×5 k-mesh, spin-polarised): 51 s on 16 vCPUs (AMD EPYC)."]}}